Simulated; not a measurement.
{"formula": "AgSb(SO4)2", "space_group": "R-3", "property": "Seebeck coefficient against doping and temperature", "of": {"carriers": "holes"}, "method": {"name": "Boltzmann equation at a constant relaxation time, on r²SCAN's bands with spin–orbit coupling", "program": "The DFT code and BoltzTraP2 26.3.1", "known_error": "In our only tests with gaps over 1 eV in r²SCAN, on three oxides and TiCoSb, whose gaps reach 2.2 eV, it fell short of all 14 measured coefficients, typically by a third."}, "notes": ["BoltzTraP2 interpolated the bands from 215 k-points that symmetry leaves distinct, and misses further points near the edges by about 1 meV.", "Each mass is that of one parabolic band with as many holes and the same conductivity or Seebeck coefficient.", "The values without an axis are for grains of all orientations side by side.", "While one sign of carrier conducts, the coefficient depends on how the relaxation time changes with energy, and not on its length. The second set of values has scattering in proportion to the density of states, which in doped crystals missed measurements by more, nearly always falling short, and sometimes had the wrong sign.", "Doping only moves the Fermi level in the static crystal's bands, which is crude at 10²¹ per cm³. Phonon drag and polarons are left out, and whether the crystal can be so doped or so heated isn't calculated.", "The remaining notes are on the crystal's structure and ground state.", "r²SCAN puts Cu's and Ag's filled d levels too high, so such a compound's gap is typically 0.8 to 1.5 eV too narrow, and can close."], "caution": "Some of these results are doubtful; see the notes after them.", "values": {"net_doping_per_cm3": [1e+18, 1e+19, 1e+20, 1e+21], "seebeck_coefficient_microvolt_per_K": {"300 K": [797, 599, 400, 203], "600 K": [826, 627, 428, 226], "900 K": [831, 633, 434, 231]}, "seebeck_coefficient_with_scattering_by_density_of_states_microvolt_per_K": {"300 K": [782, 584, 387, 203], "600 K": [842, 643, 445, 246], "900 K": [850, 652, 453, 251]}, "seebeck_coefficient_by_axis_microvolt_per_K": {"a": {"300 K": [806, 607, 409, 210], "600 K": [829, 631, 432, 229], "900 K": [832, 634, 435, 232]}, "c": {"300 K": [778, 579, 381, 185], "600 K": [817, 619, 420, 219], "900 K": [827, 629, 430, 228]}}, "conductivity_over_relaxation_time_1e18_per_ohm_m_s": {"300 K": [0.0065, 0.065, 0.65, 6.2], "600 K": [0.0051, 0.051, 0.51, 4.9], "900 K": [0.0041, 0.041, 0.41, 3.9]}, "conductivity_over_relaxation_time_by_axis_1e18_per_ohm_m_s": {"a": {"300 K": [0.0068, 0.068, 0.68, 6.6], "600 K": [0.0056, 0.056, 0.56, 5.4], "900 K": [0.0045, 0.045, 0.45, 4.3]}, "c": {"300 K": [0.006, 0.06, 0.6, 5.5], "600 K": [0.0042, 0.042, 0.42, 4.0], "900 K": [0.0033, 0.033, 0.33, 3.1]}}, "fermi_level_below_the_valence_band_top_eV": {"300 K": [-0.18, -0.12, -0.06, 0.0], "600 K": [-0.41, -0.29, -0.17, -0.05], "900 K": [-0.65, -0.47, -0.29, -0.1]}, "conductivity_mass_in_electron_masses": {"300 K": [4.3, 4.3, 4.3, 4.5], "600 K": [5.5, 5.5, 5.5, 5.7], "900 K": [6.9, 6.9, 6.9, 7.2]}, "seebeck_mass_in_electron_masses": {"300 K": [10, 10, 10, 9.9], "600 K": [6.6, 6.5, 6.5, 6.0], "900 K": [4.6, 4.5, 4.5, 4.2]}, "highest_power_factor_over_relaxation_time_1e10_W_per_m_K2_s": {"300 K": 26, "600 K": 25, "900 K": 21}, "doping_at_that_power_factor_per_cm3": {"300 K": 1e+21, "600 K": 1e+21, "900 K": 1e+21}, "seebeck_coefficient_at_that_power_factor_microvolt_per_K": {"300 K": 203, "600 K": 226, "900 K": 231}, "gap_of_these_bands_eV": 3.67}, "structure": {"cell": {"a": 4.975, "c": 21.549}, "sites": [["Ag", "3a", 0, 0, 0], ["Sb", "3b", 0, 0, 0.5], ["S", "6c", 0, 0, 0.2548], ["O", "6c", 0, 0, 0.3219], ["O", "18f", 0.017, 0.2899, 0.7699]], "relaxed_in": "r²SCAN", "starting_structure": "a calculated one from the Alexandria database"}, "ground_state": {"method": "r²SCAN", "program": "dft", "energy_above_hull_meV_per_atom": 52, "magnetic_order": "none"}, "notes_on_the_results": {"notes": ["The bands have a gap of 3.67 eV, against a gap of 3.74 eV without spin–orbit coupling.", "Within 0.3 eV of their top, the valence bands have maxima at the zone-boundary point k = (0, 0.5, 1) (3 valleys). Here k is in the reciprocal axes of the conventional cell. Valleys with a barrier of under 15 meV between them count as one.", "The highest power factor is sought among the dopings of 10¹⁷ to 10²¹ per cm³ that give the coefficient the carriers' own sign, and leave the Fermi level within 0.5 eV of the gap. At 300, 600 and 900 K it is still rising at one of those limits."]}, "run_times": {"this_property": ["r²SCAN+SOC single point with band energies, 3 runs (12 atoms, 81 k-points): from 7 s (bands at 3 k-points) to 56 s (bands at 206 k-points) on 16 vCPUs (Intel Xeon), summing to 75 s.", "BoltzTraP2, band interpolation and Boltzmann transport (12 atoms, 11 bands, 215 irreducible k-points): 9 s on 4 vCPUs (AMD EPYC).", "BoltzTraP2, band interpolation and search for valleys (12 atoms, 11 bands, 215 irreducible k-points): 2 s on 4 vCPUs (AMD EPYC).", "Together these used 21 vCPU-minutes."]}}